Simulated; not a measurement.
{"series": "Permittivity and gap: Ruddlesden–Popper Sr₂TiO₄ with n times 1 Sn for Ti, in the lowest arrangement found, stress-free", "what_changes": "the share", "about": "These values are gathered from the members' own records, and the series may have further members that aren't given here. A pair of members is compared in the methods that have both. The methods disagree on it if two put it in opposite orders, each by more than any stated margin, and it's otherwise too close to tell if one is within that margin. Signs are counted likewise. A percentage is null where the mean size is within the margin. Agreement between methods doesn't show that they're right.", "quantities": [{"quantity": "1000 over the mean static permittivity", "methods_and_checks": [{"for": ["n = 0"], "about": "DFT in VASP at 0 K, in small ordered cells, from structures that the learned potential PET-MAD proposed. Each functional has its own relaxations. A ferroelectric cell's permittivity is that of one frozen domain. So a dopant or strain that makes it more polar can lower it here, and yet raise it at room temperature, by bringing the Curie point nearer. No such permittivity has a check against measurements. Of the checks against measurements that bear on such cells, r²SCAN+rVV10 passed 2 and missed 2, as the members' records say."}, {"for": ["n = 1 in 4 formula units, Sr₈Ti₃SnO₁₆", "n = 2 in 4 formula units, Sr₈Ti₂Sn₂O₁₆"], "about": "DFT in VASP at 0 K, in small ordered cells, from structures that the learned potential PET-MAD proposed. Each functional has its own relaxations. A ferroelectric cell's permittivity is that of one frozen domain. So a dopant or strain that makes it more polar can lower it here, and yet raise it at room temperature, by bringing the Curie point nearer. No such permittivity has a check against measurements. Of the checks against measurements that bear on such cells, r²SCAN+rVV10 passed 2 and missed 3, as the members' records say. It missed the check of changes with doping and alloying. A doped cell is one arrangement in one shape of cell, either of which can decide the sign of a change."}], "members": [{"member": "n = 0", "r²SCAN+rVV10": 18.8, "PBEsol": 15.4, "LDA": 19.5}, {"member": "n = 1 in 4 formula units, Sr₈Ti₃SnO₁₆", "r²SCAN+rVV10": 17.7, "PBEsol": 12.8, "LDA": 19.2}, {"member": "n = 2 in 4 formula units, Sr₈Ti₂Sn₂O₁₆", "note": "Its own record lists a doubt.", "r²SCAN+rVV10": 40.4, "PBEsol": 41.0, "LDA": 44.4}], "agreement": {"margin": 0.5, "all methods": {"on_each_member's_sign": {"agree": 3, "disagree": 0}, "on_each_pair's_order": {"agree": 2, "disagree": 0, "too_close_to_tell": 1}}, "PBEsol against r²SCAN+rVV10": {"on_each_member's_sign": {"agree": 3, "disagree": 0}, "on_each_pair's_order": {"agree": 3, "disagree": 0}, "mean_difference": -2.57, "mean_absolute_difference_as_percent_of_the_mean_size": 11.6, "mean_absolute_difference_in_changes_between_members_as_percent_of_their_mean_size": 24.2}, "LDA against r²SCAN+rVV10": {"on_each_member's_sign": {"agree": 3, "disagree": 0}, "on_each_pair's_order": {"agree": 2, "disagree": 0, "too_close_to_tell": 1}, "mean_difference": 2.07, "mean_absolute_difference_as_percent_of_the_mean_size": 8.1, "mean_absolute_difference_in_changes_between_members_as_percent_of_their_mean_size": 14.5}}}, {"quantity": "the permittivity between fields of ±1 MV/cm along the most polarisable axis", "methods_and_checks": [{"for": ["n = 0"], "about": "DFT in VASP at 0 K, in small ordered cells, from structures that the learned potential PET-MAD proposed. Each functional has its own relaxations. Of the checks against measurements that bear on such cells, r²SCAN+rVV10 passed none and missed 1, as the members' records say."}, {"for": ["n = 1 in 4 formula units, Sr₈Ti₃SnO₁₆", "n = 2 in 4 formula units, Sr₈Ti₂Sn₂O₁₆"], "about": "DFT in VASP at 0 K, in small ordered cells, from structures that the learned potential PET-MAD proposed. Each functional has its own relaxations. Of the checks against measurements that bear on such cells, r²SCAN+rVV10 passed none and missed 1, as the members' records say. A doped cell is one arrangement in one shape of cell, either of which can decide the sign of a change."}], "members": [{"member": "n = 0", "r²SCAN+rVV10": 67.4, "PBEsol": 82.1, "LDA": 65.8}, {"member": "n = 1 in 4 formula units, Sr₈Ti₃SnO₁₆", "r²SCAN+rVV10": 64.2, "PBEsol": 79.0, "LDA": 63.0}, {"member": "n = 2 in 4 formula units, Sr₈Ti₂Sn₂O₁₆", "note": "Its own record lists a doubt.", "r²SCAN+rVV10": 29.0, "PBEsol": 28.2, "LDA": 25.9}], "agreement": {"margin": 2.0, "all methods": {"on_each_member's_sign": {"agree": 3, "disagree": 0}, "on_each_pair's_order": {"agree": 3, "disagree": 0}}, "PBEsol against r²SCAN+rVV10": {"on_each_member's_sign": {"agree": 3, "disagree": 0}, "on_each_pair's_order": {"agree": 3, "disagree": 0}, "mean_difference": 9.57, "mean_absolute_difference_as_percent_of_the_mean_size": 18.9, "mean_absolute_difference_in_changes_between_members_as_percent_of_their_mean_size": 40.6}, "LDA against r²SCAN+rVV10": {"on_each_member's_sign": {"agree": 3, "disagree": 0}, "on_each_pair's_order": {"agree": 3, "disagree": 0}, "mean_difference": -1.97, "mean_absolute_difference_as_percent_of_the_mean_size": 3.7, "mean_absolute_difference_in_changes_between_members_as_percent_of_their_mean_size": 4.9}}}, {"quantity": "the gap, in eV", "methods_and_checks": [{"for": ["n = 0"], "about": "DFT in VASP at 0 K, in small ordered cells, from structures that the learned potential PET-MAD proposed. Each functional has its own relaxations, but for the hybrids and any G₀W₀, which are on the r²SCAN+rVV10 structures. Of the checks against measurements that bear on such cells, HSE06 passed 1 and missed none, as the members' records say."}, {"for": ["n = 1 in 4 formula units, Sr₈Ti₃SnO₁₆", "n = 2 in 4 formula units, Sr₈Ti₂Sn₂O₁₆"], "about": "DFT in VASP at 0 K, in small ordered cells, from structures that the learned potential PET-MAD proposed. Each functional has its own relaxations, but for the hybrids and any G₀W₀, which are on the r²SCAN+rVV10 structures. Of the checks against measurements that bear on such cells, HSE06 passed 1 and missed none, as the members' records say. A doped cell is one arrangement in one shape of cell, either of which can decide the sign of a change."}], "members": [{"member": "n = 0", "r²SCAN+rVV10": 2.43, "PBEsol": 2.0, "LDA": 1.99, "HSE06": 3.55, "dielectric-dependent hybrid": 3.82, "G₀W₀": 4.24}, {"member": "n = 1 in 4 formula units, Sr₈Ti₃SnO₁₆", "r²SCAN+rVV10": 2.41, "PBEsol": 1.99, "LDA": 1.99, "HSE06": 3.54, "dielectric-dependent hybrid": 3.94}, {"member": "n = 2 in 4 formula units, Sr₈Ti₂Sn₂O₁₆", "note": "Its own record lists a doubt.", "r²SCAN+rVV10": 3.68, "PBEsol": 3.3, "LDA": 3.36, "HSE06": 4.96, "dielectric-dependent hybrid": 5.49}], "agreement": {"margin": 0.02, "all methods": {"on_each_member's_sign": {"agree": 3, "disagree": 0}, "on_each_pair's_order": {"agree": 2, "disagree": 0, "too_close_to_tell": 1}}, "PBEsol against r²SCAN+rVV10": {"on_each_member's_sign": {"agree": 3, "disagree": 0}, "on_each_pair's_order": {"agree": 2, "disagree": 0, "too_close_to_tell": 1}, "mean_difference": -0.41, "mean_absolute_difference_as_percent_of_the_mean_size": 14.4, "mean_absolute_difference_in_changes_between_members_as_percent_of_their_mean_size": 3.9}, "LDA against r²SCAN+rVV10": {"on_each_member's_sign": {"agree": 3, "disagree": 0}, "on_each_pair's_order": {"agree": 2, "disagree": 0, "too_close_to_tell": 1}, "mean_difference": -0.393, "mean_absolute_difference_as_percent_of_the_mean_size": 13.8, "mean_absolute_difference_in_changes_between_members_as_percent_of_their_mean_size": 9.4}, "HSE06 against r²SCAN+rVV10": {"on_each_member's_sign": {"agree": 3, "disagree": 0}, "on_each_pair's_order": {"agree": 2, "disagree": 0, "too_close_to_tell": 1}, "mean_difference": 1.18, "mean_absolute_difference_as_percent_of_the_mean_size": 41.4, "mean_absolute_difference_in_changes_between_members_as_percent_of_their_mean_size": 12.6}, "dielectric-dependent hybrid against r²SCAN+rVV10": {"on_each_member's_sign": {"agree": 3, "disagree": 0}, "on_each_pair's_order": {"agree": 2, "disagree": 0, "too_close_to_tell": 1}, "mean_difference": 1.58, "mean_absolute_difference_as_percent_of_the_mean_size": 55.5, "mean_absolute_difference_in_changes_between_members_as_percent_of_their_mean_size": 33.1}}}]}